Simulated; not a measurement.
{"formula": "Ba2Pd2Cu", "space_group": "Immm", "property": "optical response and colour of a metal", "method": {"name": "r²SCAN", "program": "dft", "known_error": "In our tests on 21 metals, its reflectance near 633 nm missed the measured one by 4 percentage points in the median, but by 19 to 28 in copper, TiN and AuAl₂, and in an earlier test by 38 in VN."}, "notes": ["The spectrum is that of independent particles, without local fields or spin–orbit coupling. The free electrons' damping isn't calculated, but taken as 0.1 eV. The transitions between bands are smeared by 0.1 eV, and their lifetimes, which would smooth peaks and dips, are left out.", "A reflectance is a flat surface's at normal incidence, and the colour is that of its mirror reflection in daylight. They and ε are means over polarisations. The film is free-standing and has that mean ε, and the sunlight is AM1.5G. The sphere is far smaller than the wavelength, and a value for a range is a mean over photon energy. The dip is the lowest clear local minimum from 390 to 750 nm, and its place is only rough.", "r²SCAN puts the filled d bands of Cu too high, so any transitions from them begin too low, in a true metal by some tenths of an eV.", "The lowest plasmon is taken as the first energy at which ε₁ rises through zero with an ε₂ under 2, or under 5 if that zero is sharp. The strongest peak of energy loss can lie far higher."], "values": {"unscreened_plasma_energy_of_free_electrons_eV": 3.29, "least_unscreened_plasma_energy_over_polarisations_eV": 2.23, "polarisation_of_plasmon_and_onset": "along b", "lowest_plasmon_eV": 7.61, "interband_onset_eV": null, "reflectance_percent": {"450 nm": 43, "550 nm": 40, "633 nm": 46, "650 nm": 48}, "permittivity_at_633_nm": {"ε1": -0.2, "ε2": 11}, "dip_in_reflectance": {"wavelength_nm": 540, "reflectance_percent": 40}, "interband_ε2": {"0.5 eV": 24, "0.75 eV": 27, "1 eV": 21, "1.25 eV": 14, "1.5 eV": 16, "2 eV": 10, "3 eV": 11, "5 eV": 5.0}, "plasmonic_quality_−ε1/ε2_at_633_nm": 0.02, "colour_CIELAB": {"L*": 71, "a*": 5, "b*": -2, "C*": 5}, "sunlight_absorbed_by_an_opaque_piece_percent": 52, "daylight_through_a_10_nm_film_percent": 41, "width_of_hyperbolic_range_eV": 0.0, "absorption_of_a_small_sphere_in_water_um2_per_um3": {"400 to 700 nm": 18, "700 to 1350 nm": 6.8}, "mean_interband_ε2_from_800_to_2500_nm": 20}, "structure": {"cell": {"a": 4.622, "b": 5.749, "c": 9.61}, "sites": [["Ba", "4i", 0, 0, 0.3093], ["Pd", "4g", 0, 0.238, 0], ["Cu", "2b", 0, 0.5, 0.5]], "relaxed_in": "r²SCAN", "starting_structure": "a calculated one from the Alexandria database"}, "ground_state": {"method": "r²SCAN", "program": "dft", "energy_above_hull_meV_per_atom": 51, "magnetic_order": "none"}, "notes_on_the_results": {"notes": ["The free electrons' plasma energy is 3.29 eV (3.7 along a, 3.7 along b and 2.2 along c). The plasmon is given for light polarised along b, where the crystal conducts best. That polarisation's ε₁ first rises through zero at 1.32 eV, but with an ε₂ of 16 that is too damped to count as a plasmon. The lowest zero that is sharp, or has little loss, is the plasmon at 7.61 eV. By axis, the lowest plasmons are: 6.80 eV (a zero at 2.36 eV is too damped) along a, 7.61 eV (a zero at 1.32 eV is too damped) along b and none under 8 eV (a zero at 0.46 eV is too damped) along c.", "Up to 8 eV, the mean ε₂ of the transitions between bands has local peaks of 27 at 0.7 eV and 12 at 2.7 eV. For light polarised along b, the ε₂ of the transitions between bands is already over 1 at 0.3 eV, the lowest energy that is looked at, so no onset is given. A clear window, in which it stays under 1 just above the plasmon, is looked for only where the plasmon lies under 5 eV.", "At 633 nm, by axis, ε is −5.2 + 12i along a, −2.0 + 13i along b and 6.7 + 8.5i along c. Depending on the polarisation, it reflects 56% along a, 50% along b and 33% along c, a contrast of 23 points.", "The absorption of a small sphere of it in water has no strong, clear peak between 0.5 and 5 eV, but rises to 96 μm² per μm³ by 5 eV. The sphere's plasmon needs ε₁ near −3.5 and a small ε₂.", "From 0.46 eV to 2.36 eV, ε₁ is negative for one polarisation and positive for another, and that is the widest of several such stretches. But to count as hyperbolic it has to be larger in size than ε₂ in both, and no such range is 0.05 eV wide. Within that stretch it comes nearest at 1.92 eV, where ε is −5.7 + 13i along a, −2.4 + 13i along b and 6.6 + 9.0i along c."]}, "run_times": {"this_property": ["r²SCAN single point with independent-particle optics (5 atoms, 576 k-points, 288-point k-mesh for the optics, 95 bands, k·p interpolation between the k-points): 81 s on 4 vCPUs (AMD EPYC)."]}}